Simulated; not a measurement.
{"title": "Sn in place of Ge, by its depth in H-covered Ge(110)", "sort": "surface segregation", "process": "epitaxy on Ge from the vapour, or its doping, pretreatment or contamination", "equation": "Sn (deep) + Ge (shallow) → Sn (shallow) + Ge (deep)", "surface": "H-covered Ge(110): unreconstructed. Each dangling bond bears H.", "series": [{"series": "surface segregation, as the dopant changes (crystal: Ge; face: (110); cover: H)", "what_changes": "the dopant", "here": "Sn"}, {"series": "surface segregation, as the crystal changes (dopant: Sn; face: (110); cover: H)", "what_changes": "the crystal", "here": "Ge"}, {"series": "surface segregation, as the face changes (dopant: Sn; crystal: Ge; cover: H)", "what_changes": "the face", "here": "(110)"}, {"series": "surface segregation, as the cover changes (dopant: Sn; crystal: Ge; face: (110))", "what_changes": "the cover", "here": "H"}], "method": {"slab": "The slab has 9 atomic layers, and was built at the bulk's r²SCAN+rVV10 lattice constants. Its lowest layer is held, as is the underside's ending of H. The top's reconstruction and cover were chosen, and weren't tested against others. The dopant was relaxed from the lattice's sites. No other form, such as an interstitial, was searched for. For this record DFT relaxed all but the 24 held atoms of the slab's 132 (SnGe₁₀₇H₂₄), in a periodic cell of 12.00 by 11.31 Å at 90° (1.36 nm²) that is 32.5 Å high.", "dft": "Plane-wave PAW DFT in our DFT code, with a cutoff of 510 eV (around which the plane waves fade out), a 2×2 mesh of k-points shifted from Γ by 0.5 and 0.5 of a step, Gaussian smearing of 0.02 eV and a dipole correction. Structures were converged on r²SCAN+rVV10's own forces, to 0.03 eV/Å unless a doubt says otherwise, by our optimiser, in which a learned potential only chooses the next point. Each energy is then a single point with a search for lower electronic states, magnetic ones included. The values in HSE06-D3(BJ), rev-vdW-DF2, RPBE and ωB97M-V are such single points on r²SCAN+rVV10's structures, and not those methods' own minima or saddles. RPBE has no dispersion term, so can put a state that dispersion binds, as it does a large adsorbed molecule, far too high.", "search": "Each slab was relaxed by DFT from the built lattice, with no search for rebuilt forms, so a lower form may exist."}, "known_errors": ["This sort of step missed our check against measurements. Against 6 measured segregation enthalpies on Si(001) and Ge(001), r²SCAN+rVV10 was off by 0.29 eV on average (53% of their mean size), and too low in 4. On the same structures the error was 0.30 eV (53%) in HSE06-D3(BJ), 0.26 eV (47%) in rev-vdW-DF2, 0.28 eV (51%) in RPBE. Of 9 differences over 0.3 eV between those cases, r²SCAN+rVV10 had the right sign in 8, and was off by 0.39 eV (72%) on average. The references are all one laboratory's, from growth that may not have reached equilibrium, and no compound was checked.", "On our structures, mostly of non-metals, VASP's single points repeated 133 of r²SCAN+rVV10's barriers to 0.008 eV on average (1% of their mean size), and 159 reaction energies to 0.012 eV (1%). A finer k-mesh moved such values by under 0.01 eV on average (under 1%), and by 0.17 eV at most.", "Segregation energies can depend more on the k-mesh than that average, where the dopant gives a carrier. A dopant can also give its carrier to the surface's own states, and its energy then needn't have levelled off by the deep reference's layer.", "Energies are electronic ones, extrapolated to no smearing, with no zero-point, thermal or entropy terms and no spin–orbit coupling. They hold for this slab and coverage, and the slab's size wasn't varied for this case."], "values": [{"quantity": "segregation energy to the top atomic layer", "definition": "The neutral slab's energy with the Sn atom there, less that with it in the sixth atomic layer, so it's negative where the shallower site is favoured. There is one Sn atom to 136 Å² of the face, so neither state is the dilute bulk's. In a covered site the Sn atom starts bonded to that site's H.", "eV": {"r²SCAN+rVV10": 0.04, "HSE06-D3(BJ)": 0.07, "rev-vdW-DF2": 0.01, "RPBE": 0.01, "ωB97M-V": 0.05}, "agreement": "The slab's 4 methods with dispersion agree on the sign, and span 0.06 eV."}, {"quantity": "segregation energy to the second atomic layer", "definition": "As for the value before, at this site.", "eV": {"r²SCAN+rVV10": -0.05, "HSE06-D3(BJ)": -0.03, "rev-vdW-DF2": -0.06, "RPBE": -0.06, "ωB97M-V": -0.05}, "agreement": "The slab's 4 methods with dispersion agree on the sign, and span 0.03 eV. RPBE, without dispersion, has the same sign as r²SCAN+rVV10."}, {"quantity": "segregation energy to the third atomic layer", "definition": "As for the value before, at this site.", "eV": {"r²SCAN+rVV10": -0.01, "HSE06-D3(BJ)": -0.01, "rev-vdW-DF2": -0.01, "RPBE": -0.02, "ωB97M-V": -0.01}, "agreement": "The slab's 4 methods with dispersion agree on the sign, and span 0.00 eV."}, {"quantity": "segregation energy to the fourth atomic layer", "definition": "As for the value before, at this site.", "eV": {"r²SCAN+rVV10": -0.01, "HSE06-D3(BJ)": -0.01, "rev-vdW-DF2": -0.01, "RPBE": -0.01, "ωB97M-V": -0.01}, "agreement": "The slab's 4 methods with dispersion agree on the sign, and span 0.00 eV."}], "states": {"about": "All of these are r²SCAN+rVV10's, unless a key names another method. An atom's number is its place in the cell, and a bonded neighbour is any atom within about 1.3 times the sum of the covalent radii, which at a saddle can be a mere contact. Bader's charges are left out where their basins were doubtful, and on a slab with covalent bonds between like atoms, where their signs can mislead. Löwdin's are on another scale, and are too positive by the electrons that their orbitals miss, as their mean shows. A slab's gap and edges are those of the whole thin slab at its k-points, surface states and underside included, so they aren't the material's own. Those points omit Γ, so they can overstate even the slab's gap, and serve only to compare states. The dipole is the whole cell's, and is positive where its positive end is on top.", "each": [{"state": "Sn in the top atomic layer", "formula": "SnGe₁₀₇H₂₄", "forms_relaxed_by_dft": 1, "bonded_neighbours_Å": {"Sn8": "H131 1.72, Ge4 2.59, Ge5 2.59, Ge20 2.62"}, "loewdin_charges_e": {"Sn8": 0.34, "mean of all atoms": 0.03}, "gap_eV": {"r²SCAN+rVV10": 1.45, "HSE06-D3(BJ)": 1.82}, "band_edges_from_the_vacuum_eV": {"r²SCAN+rVV10": {"highest_filled": -4.64, "lowest_empty": -3.19}, "HSE06-D3(BJ)": {"highest_filled": -4.8, "lowest_empty": -2.98}}, "dipole_e_Å": 0.01, "positions_Å": "Ge4 1.89 4.17 23.25; Ge5 6.11 4.16 23.25; Sn8 4.00 5.65 23.40; Ge20 4.00 7.11 21.22; H131 4.00 6.66 24.80"}, {"state": "Sn in the second atomic layer", "formula": "SnGe₁₀₇H₂₄", "forms_relaxed_by_dft": 1, "bonded_neighbours_Å": {"Sn20": "Ge22 2.59, Ge23 2.59, Ge32 2.60, Ge8 2.61"}, "loewdin_charges_e": {"Sn20": 0.25, "mean of all atoms": 0.03}, "gap_eV": {"r²SCAN+rVV10": 1.44, "HSE06-D3(BJ)": 1.81}, "band_edges_from_the_vacuum_eV": {"r²SCAN+rVV10": {"highest_filled": -4.62, "lowest_empty": -3.18}, "HSE06-D3(BJ)": {"highest_filled": -4.77, "lowest_empty": -2.96}}, "dipole_e_Å": 0.02, "positions_Å": "Ge8 4.00 5.47 23.42; Sn20 4.00 7.04 21.34; Ge22 1.91 8.57 21.26; Ge23 6.09 8.57 21.26; Ge32 4.00 5.60 19.18"}, {"state": "Sn in the third atomic layer", "formula": "SnGe₁₀₇H₂₄", "forms_relaxed_by_dft": 1, "bonded_neighbours_Å": {"Sn32": "Ge28 2.58, Ge29 2.58, Ge44 2.59, Ge20 2.59"}, "loewdin_charges_e": {"Sn32": 0.25, "mean of all atoms": 0.03}, "gap_eV": {"r²SCAN+rVV10": 1.43, "HSE06-D3(BJ)": 1.8}, "band_edges_from_the_vacuum_eV": {"r²SCAN+rVV10": {"highest_filled": -4.62, "lowest_empty": -3.19}, "HSE06-D3(BJ)": {"highest_filled": -4.78, "lowest_empty": -2.98}}, "dipole_e_Å": 0.01, "positions_Å": "Ge20 4.00 7.15 21.39; Ge28 1.90 4.16 19.24; Ge29 6.10 4.16 19.24; Sn32 4.00 5.67 19.27; Ge44 4.00 7.14 17.14"}, {"state": "Sn in the fourth atomic layer", "formula": "SnGe₁₀₇H₂₄", "forms_relaxed_by_dft": 1, "bonded_neighbours_Å": {"Sn44": "Ge46 2.58, Ge47 2.58, Ge56 2.59, Ge32 2.59"}, "loewdin_charges_e": {"Sn44": 0.26, "mean of all atoms": 0.03}, "gap_eV": {"r²SCAN+rVV10": 1.42, "HSE06-D3(BJ)": 1.79}, "band_edges_from_the_vacuum_eV": {"r²SCAN+rVV10": {"highest_filled": -4.62, "lowest_empty": -3.2}, "HSE06-D3(BJ)": {"highest_filled": -4.77, "lowest_empty": -2.98}}, "dipole_e_Å": 0.01, "positions_Å": "Ge32 4.00 5.58 19.37; Sn44 4.00 7.07 17.25; Ge46 1.90 8.57 17.25; Ge47 6.10 8.57 17.25; Ge56 4.00 5.58 15.14"}, {"state": "Sn in the sixth atomic layer", "formula": "SnGe₁₀₇H₂₄", "forms_relaxed_by_dft": 1, "bonded_neighbours_Å": {"Sn68": "Ge70 2.58, Ge71 2.58, Ge80 2.58, Ge56 2.58"}, "loewdin_charges_e": {"Sn68": 0.26, "mean of all atoms": 0.03}, "gap_eV": {"r²SCAN+rVV10": 1.42, "HSE06-D3(BJ)": 1.79}, "band_edges_from_the_vacuum_eV": {"r²SCAN+rVV10": {"highest_filled": -4.62, "lowest_empty": -3.2}, "HSE06-D3(BJ)": {"highest_filled": -4.77, "lowest_empty": -2.98}}, "dipole_e_Å": 0.01, "positions_Å": "Ge56 4.00 5.58 15.37; Sn68 4.00 7.07 13.26; Ge70 1.90 8.57 13.25; Ge71 6.10 8.57 13.25; Ge80 4.00 5.59 11.15"}]}, "run_times": ["r²SCAN+rVV10 relaxation in our DFT code, with the learned potential PET-MAD choosing the steps, 5 runs (132 atoms): 117 to 430 s each on 16 vCPUs (AMD EPYC, Intel Xeon).", "r²SCAN+rVV10 single point in our DFT code, with a search for lower electronic states, 5 runs (132 atoms): 291 to 494 s each on 16 vCPUs (AMD EPYC, Intel Xeon).", "rev-vdW-DF2 single point in our DFT code, with a search for lower electronic states, 5 runs (132 atoms): 193 to 343 s each on 16 vCPUs (AMD EPYC).", "RPBE single point in our DFT code, with a search for lower electronic states, 5 runs (132 atoms): 191 to 584 s each on 16 vCPUs (AMD EPYC, Intel Xeon).", "HSE06-D3(BJ) single point in our DFT code, with a search for lower electronic states, 4 runs (132 atoms): 39 to 51 s each on one H100.", "ωB97M-V single point in our DFT code, with a search for lower electronic states, 3 runs (132 atoms): 102 to 117 s each on one H100.", "HSE06-D3(BJ) single point in our DFT code, with a search for lower electronic states (132 atoms): 956 s on 32 vCPUs (Intel Xeon).", "ωB97M-V single point in our DFT code, with a search for lower electronic states, 2 runs (132 atoms): 2,985 to 8,457 s each on 32 vCPUs (AMD EPYC, Intel Xeon)."]}